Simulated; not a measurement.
{"formula": "SrZr4Te8", "space_group": "C2/m", "property": "plasma frequency and Fermi velocity", "method": {"name": "r²SCAN+rVV10", "program": "The DFT code and BoltzTraP2 26.3.1", "known_error": "In our tests on 28 metals, its plasma frequencies missed the measured ones by 13% in the median and were mostly too high, most of all in the magnets Fe and FeSn, at 1.7 and 2.6 times the measured."}, "notes": ["BoltzTraP2 interpolated the bands from 375 irreducible k-points. The sums over the Fermi surface are at 300 K, without spin–orbit coupling. The plasma frequency is Drude's, unscreened. All electrons are taken to have one mean free path λ, which isn't calculated. Correlations that make electrons heavier are left out."], "values": {"plasma_frequency_eV": 2.54, "rms_fermi_velocity_1e5_m_per_s": 4.51, "resistivity_times_mean_free_path_1e-16_ohm_m2": 35.2, "lowest_plasma_frequency_eV": 0.45, "highest_plasma_frequency_eV": 3.14, "resistivity_times_mean_free_path_along_best_axis_1e-16_ohm_m2": 23.6, "resistivity_times_mean_free_path_along_worst_axis_1e-16_ohm_m2": 838}, "structure": {"cell": {"a": 13.918, "b": 8.037, "c": 10.502, "beta": 130.87}, "sites": [["Sr", "2a", 0, 0, 0], ["Zr", "4h", 0, 0.2612, 0.5], ["Zr", "4i", 0.2539, 0, 0.5003], ["Te", "4i", 0.0261, 0, 0.7156], ["Te", "4i", 0.4706, 0, 0.2703], ["Te", "8j", 0.2246, 0.2555, 0.2766]], "relaxed_in": "r²SCAN+rVV10", "starting_structure": "a calculated one from the Alexandria database"}, "ground_state": {"method": "r²SCAN+rVV10", "program": "dft", "energy_above_hull_meV_per_atom": 44, "magnetic_order": "none"}, "notes_on_the_results": {"notes": ["The plasma frequency is 3.14 eV along a, 3.06 along b and 0.45 normal to the ab plane, with a root mean square of 2.54. On their own k-mesh, these sums have 0.42 states per eV and atom at the Fermi level.", "The resistivity times λ is 23.6 × 10⁻¹⁶ Ω m² along a, 24.1 along b and 838 normal to the ab plane, with a harmonic mean of 35.2."]}, "run_times": {"this_property": ["r²SCAN+rVV10 single point with band energies, 5 runs (13 atoms, 100 k-points): from 21 s (bands at 55 k-points) to 39 s (bands at 320 k-points) on 16 vCPUs (AMD EPYC), summing to 2.6 min.", "BoltzTraP2, band interpolation and Boltzmann transport, 3 runs (13 atoms, 8 bands): from 2 s (55 irreducible k-points) to 3 s (375 irreducible k-points) on 4 vCPUs (AMD EPYC), summing to 8 s.", "Together these used 43 vCPU-minutes."]}}